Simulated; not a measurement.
{"formula": "WPd2Cu", "space_group": "R3m", "property": "orbital make-up of the electronic states", "method": {"name": "r²SCAN, with Löwdin's projections of the states", "program": "our DFT code", "known_error": "In our tests on 61 crystals, our DFT code and VASP agreed within 0.05 eV on a centre and 1 point on a share nine times in ten, but another choice of orbitals often changes a share by 10 to 60% of itself, and typically moves a centre by 0.1 eV, or by 0.3 for an early metal's d and 0.7 for a metal's p."}, "notes": ["Our DFT code projects the states on free atoms' orbitals, made orthogonal by Löwdin's method, and our own script averages over energy, so counts and shares are approximate.", "A shell's centre is the mean energy of the middle 80% of its filled states, over all its element's atoms, and its marks are the means around their 10% and 90% points. Its count includes its share of the bonds, so a formally empty shell has one too.", "Energies are from the Fermi level, and states are counted down to −12 eV, or −17 for W 5d. A shell may have gaps between its marks, so its centre is a mean and needn't be a level. Weight in a distant band can pull a mark far out, and the centre too.", "Densities of states are of both spins, and are converged to about 5%, except beside narrow peaks and in dips. Those at the Fermi level are averaged over about 0.1 eV, so beside a steep edge they take in its tail.", "The rest of the states lies in shells that aren't named, such as most elements' outer s, or in no orbital, as between the atoms. Most metals' empty p shells aren't projected on, so their neighbours' counts and shares take in part of that weight.", "These states are calculated without spin–orbit coupling, which would split W 5d."], "values": {"filled_shells": {"W 5d": {"electrons_per_atom": 4.9, "centre_eV": -2.99, "lower_mark_eV": -5.6, "upper_mark_eV": -0.5}, "Pd 4d": {"electrons_per_atom": 9.3, "centre_eV": -3.38, "lower_mark_eV": -5.3, "upper_mark_eV": -1.2}, "Cu 3d": {"electrons_per_atom": 9.8, "centre_eV": -2.34, "lower_mark_eV": -3.8, "upper_mark_eV": -1.4}}, "states_at_the_fermi_level_per_eV_per_atom": 0.8, "mean_states_per_eV_per_atom_in_ranges_from_the_fermi_level": {"−1.5 to 0 eV": 0.97, "−0.3 to 0 eV": 0.86, "0 to 0.3 eV": 0.56, "0 to 1.5 eV": 0.53}, "shares_at_the_fermi_level_percent": {"Pd 4d": 40, "W 5d": 39, "Cu 3d": 6, "the rest": 15}, "states_at_the_fermi_level_per_eV_per_atom_of_its_element": {"W 5d": 1.24, "Pd 4d": 0.63, "Cu 3d": 0.2}}, "structure": {"cell": {"a": 2.777, "c": 25.896}, "sites": [["W", "3a", 0, 0, 0], ["Pd", "3a", 0, 0, 0.2485], ["Pd", "3a", 0, 0, 0.4188], ["Cu", "3a", 0, 0, 0.8335]], "relaxed_in": "r²SCAN", "starting_structure": "a calculated one from the Alexandria database"}, "ground_state": {"method": "r²SCAN", "program": "our DFT code", "energy_above_hull_meV_per_atom": 132, "magnetic_order": "none"}, "notes_on_the_results": {"notes": ["Within 1.5 eV of the Fermi level the density of states, per eV and atom and averaged over about 0.1 eV, is highest (2.31) at the lower end of that range. Within 1.5 eV of the Fermi level it is lowest (0.40) at the upper end of that range."]}, "run_times": {"this_property": ["Our DFT code, r²SCAN single point with density of states (4 atoms, 15×15×15 k-mesh, 27×27×27 k-mesh for the density of states): 41 s on 16 vCPUs (Intel Xeon)."]}}